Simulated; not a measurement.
{"formula": "Na2MgZr2Se6", "space_group": "C2/m", "property": "orbital make-up of the electronic states", "method": {"name": "r²SCAN+rVV10, with Löwdin's projections of the states", "program": "our DFT code", "known_error": "In our tests on 61 crystals, our DFT code and VASP agreed within 0.05 eV on a centre and 1 point on a share nine times in ten, but another choice of orbitals often changes a share by 10 to 60% of itself, and typically moves a centre by 0.1 eV, or by 0.3 for an early metal's d and 0.7 for a metal's p."}, "notes": ["Our DFT code projects the states on free atoms' orbitals, made orthogonal by Löwdin's method, and our own script averages over energy, so counts and shares are approximate.", "A shell's centre is the mean energy of the middle 80% of its filled states, over all its element's atoms, and its marks are the means around their 10% and 90% points. Its count includes its share of the bonds, so a formally empty shell has one too.", "Energies are from the valence-band top, and states are counted down to −17 eV. A shell may have gaps between its marks, so its centre is a mean and needn't be a level. Weight in a distant band can pull a mark far out, and the centre too.", "The shares of the highest filled and the lowest empty state are means over any states that are degenerate with them. Those within 0.3 eV can differ, since a flatter band nearby can outweigh that state.", "The rest of the states lies in shells that aren't named, such as most elements' outer s, or in no orbital, as between the atoms. Most metals' empty p shells aren't projected on, so their neighbours' counts and shares take in part of that weight.", "These states are calculated without spin–orbit coupling, which would split Se 4p.", "The remaining notes are on the crystal's structure and ground state.", "The gap in r²SCAN+rVV10 is typically 20 to 30% too narrow, by our tests."], "structure": {"cell": {"a": 6.685, "b": 11.645, "c": 7.262, "beta": 107.81}, "sites": [["Na", "4g", 0, 0.1649, 0], ["Mg", "2c", 0, 0, 0.5], ["Zr", "4h", 0, 0.3332, 0.5], ["Se", "4i", 0.2658, 0, 0.2785], ["Se", "8j", 0.2432, 0.1691, 0.722]], "relaxed_in": "r²SCAN+rVV10", "starting_structure": "a calculated one from the Alexandria database"}, "values": {"filled_shells": {"Zr 4d": {"electrons_per_atom": 2.6, "centre_eV": null, "lower_mark_eV": null, "upper_mark_eV": -1.5}, "Se 4p": {"electrons_per_atom": 4.9, "centre_eV": -2.17, "lower_mark_eV": -3.7, "upper_mark_eV": -0.8}}, "shares_within_0.3_eV_of_the_valence_band_top_percent": {"Se 4p": 95, "Zr 4d": 3, "the rest": 2}, "shares_within_0.3_eV_of_the_conduction_band_bottom_percent": {"Zr 4d": 74, "Se 4p": 15, "the rest": 11}, "shares_of_the_highest_filled_state_percent": {"Se 4p": 99, "the rest": 1}, "shares_of_the_lowest_empty_state_percent": {"Zr 4d": 75, "Se 4p": 13, "the rest": 12}}, "ground_state": {"method": "r²SCAN+rVV10", "program": "our DFT code", "energy_above_hull_meV_per_atom": 3, "magnetic_order": "none"}, "notes_on_the_results": {"notes": ["Part of Zr 4d lies far down, among the s bands, which pull its lower mark down to −9.0 eV, and can pull its centre too, which comes out at −3.00 eV, so neither is given as a value."]}, "run_times": {"this_property": ["Our DFT code, r²SCAN+rVV10 single point with density of states (11 atoms, 100 k-points, 800-point k-mesh for the density of states): 29 s on 16 vCPUs (AMD EPYC)."]}}